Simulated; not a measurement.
{"formula": "BaNi3Cu2", "space_group": "P6/mmm", "property": "magnetic ground state among collinear orders", "method": {"name": "r²SCAN", "program": "dft", "known_error": "On metals of V to Ni other than oxides and halides in our tests, it told rightly whether a magnet has a net moment or is an antiferromagnet in 82 of 96, made strong magnets' net moments 14% too large on average, and gave moments to 13 of 22 that have no magnetic order. Its competing phases and elements may have used any of our builds. Put on one zero, their energies agreed within 0.13 meV per atom in nine of ten, but about one magnetic run in fifty ended in another state."}, "notes": ["The moments are spins alone, and a site's is that within a sphere whose radius is about 0.4 of its atom's shortest bond.", "Moments that are too large can reverse the polarisation's sign, as they do in iron.", "In our tests r²SCAN made most magnetic metals' net moments too large, a few by over half. A weak moment can be several times too large, and even a large one may not be real."], "caution": "Some of these results are doubtful; see the notes after them.", "values": {"magnetic_order": "ferromagnetic", "kind_of_order_is_decided_in_this_method": false, "net_moment_μB_per_formula_unit": 0.64, "magnetisation_T": 0.081, "site_moments_μB": {"Ni": 0.26}, "spin_polarisation_at_fermi_level_percent": -69, "list_of_orders": [{"order": "parallel spins", "energy_meV_per_magnetic_atom": 0}, {"order": "spins opposed in all of the Ni–Ni pairs at 3.91 Å", "energy_meV_per_magnetic_atom": 3.4}, {"order": "no moments", "energy_meV_per_magnetic_atom": 5.0}]}, "structure": {"cell": {"a": 5.213, "c": 3.907}, "sites": [["Ba", "1a", 0, 0, 0], ["Ni", "3g", 0.5, 0, 0.5], ["Cu", "2c", "1/3", "2/3", 0]], "relaxed_in": "r²SCAN", "starting_structure": "a calculated one from the Alexandria database"}, "ground_state": {"method": "r²SCAN", "program": "dft", "energy_above_hull_meV_per_atom": 93}, "notes_on_the_results": {"notes": ["By their coarse meshes of k-points, the list's energies can be several meV off.", "The polarisation is averaged over about 0.1 eV, and is negative since it favours the minority spin.", "The magnetic order is undecided, since the lowest states are too close to rank with confidence. One of them has opposed spins and no net moment, and the values are for another. DFT often gives a metal weak moments that the real one lacks, so this one's may not be real.", "This is the lowest state found from seven collinear starts. The list's distances and energies, per Ni, are from rougher runs with fewer k-points, on the structure relaxed from parallel spins. With the two compared states relaxed and with the full k-points, the best other state lies 2.5 meV per Ni higher."]}}